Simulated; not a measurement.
{"formula": "Hf3MnRu2", "space_group": "P4/mmm", "property": "Bader charges", "method": {"name": "r²SCAN, with Bader's analysis of the density", "program": "our DFT code", "known_error": "In our tests on over 100 crystals, our DFT code's and VASP's mean charges of an element differed by 0.01 e in the median, and by about 0.3 e at most, in perchlorates, where our DFT code's match a calculation with all the electrons."}, "notes": ["Sites are numbered by element in the order of the structure's list, and are given only where an element's atoms differ by 0.05 e or more.", "A Bader charge is not an oxidation state: in a salt it's usually smaller, and in an alloy it also counts how the atoms share the space.", "Our own script averages the atoms' charges, and gives any maximum of the density on a bond between two like atoms of a non-metal or metalloid to those atoms.", "Electrons between the atoms, as in an electride, count as an atom's unless the density has a maximum there.", "The values leave out spin–orbit coupling.", "The remaining notes are on the crystal's structure and ground state.", "r²SCAN can give a metal moments that are too large, or that the real one lacks, and can choose the wrong order."], "values": {"mean_charges_e": {"Hf": 1.37, "Mn": -0.89, "Ru": -1.61}, "charges_of_unlike_sites_e": {"Hf1": 1.56, "Hf2": 1.28}, "mean_basin_volumes_Å3": {"Hf": 13.8, "Mn": 17.7, "Ru": 21.0}}, "structure": {"cell": {"a": 3.222, "c": 9.752}, "sites": [["Hf", "1a", 0, 0, 0], ["Hf", "2g", 0, 0, 0.331], ["Mn", "1d", 0.5, 0.5, 0.5], ["Ru", "2h", 0.5, 0.5, 0.1651]], "relaxed_in": "r²SCAN", "starting_structure": "a calculated one from the Alexandria database"}, "ground_state": {"method": "r²SCAN", "program": "our DFT code", "energy_above_hull_meV_per_atom": 49, "magnetic_order": "antiferromagnetic"}, "run_times": {"this_property": ["Our DFT code, r²SCAN single point with Bader charges (12 atoms, 484 k-points, spin-polarised): 2.9 min on 16 vCPUs (AMD EPYC)."]}}